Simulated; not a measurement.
{"formula": "C19H16ClNO3", "space_group": "P2_1", "property": "refractive index and optical absorption", "method": {"name": "r²SCAN+rVV10 by independent particles, moved to HSE06's gap, without excitons, local fields, phonons or spin–orbit coupling", "program": "dft", "known_error": "In our tests on three crystals of molecules or rare-gas atoms the refractive index was 6 to 9% too high, partly because their relaxed cells are denser than the measured ones."}, "notes": ["Local fields, which are strong in a molecule or a molecular ion, would lower the index most along its bonds, and can halve the birefringence, though they hardly changed a carbonate's.", "The onsets rest on HSE06's gap, which is too narrow in such crystals, and leave out excitons, which lower a real edge and so take back much of that error, or reverse it. In our two tests, that gap lay 0.3 and 0.4 eV above the measured edge of absorption.", "Coordinates of k are in the reciprocal axes of the conventional cell.", "The remaining notes are on the crystal's structure and ground state.", "In a crystal of molecules, the gap in r²SCAN+rVV10 was typically 35 to 45% narrower than by G₀W₀ in our tests."], "values": {"refractive_index_at_long_wavelengths": 1.81, "electronic_permittivity": 3.28, "refractive_index_at_589_nm": 1.9, "refractive_index_at_589_nm_by_polarisation": {"at 37° from c": 1.78, "at 13° from a": 1.92, "along b": 1.99}, "birefringence_at_long_wavelengths": 0.167, "birefringence_at_589_nm": 0.205, "abbe_number": 11, "onset_of_direct_absorption_at_1_per_μm_eV": 3.23, "onset_above_band_gap_eV": 0.08, "onset_of_direct_absorption_at_10_per_μm_eV": 3.28, "direct_absorption_at_589_nm_per_μm": 0, "efficiency_of_an_ideal_solar_cell_0.5_μm_thick_by_direct_absorption_percent": 2.5}, "structure": {"cell": {"a": 11.062, "b": 6.2, "c": 12.587, "beta": 114.32}, "sites": [["C", "2a", 0.0216, 0, 0.173], ["C", "2a", 0.0316, 0.1578, 0.7686], ["C", "2a", 0.0728, 0.3623, 0.8163], ["C", "2a", 0.0986, 0.5885, 0.2641], ["C", "2a", 0.1521, 0.935, 0.2065], ["C", "2a", 0.158, 0.8135, 0.5583], ["C", "2a", 0.1885, 0.728, 0.25], ["C", "2a", 0.1815, 0.6249, 0.6218], ["C", "2a", 0.2155, 0.4387, 0.8595], ["C", "2a", 0.2593, 0.8981, 0.5325], ["C", "2a", 0.2775, 0.4601, 0.9934], ["C", "2a", 0.2906, 0.242, 0.0515], ["C", "2a", 0.2988, 0.291, 0.8219], ["C", "2a", 0.3054, 0.5217, 0.6606], ["C", "2a", 0.3371, 0.3321, 0.7351], ["C", "2a", 0.3511, 0.0893, 0.8903], ["C", "2a", 0.3781, 0.0911, 0.0177], ["C", "2a", 0.3808, 0.7951, 0.5642], ["C", "2a", 0.4024, 0.6056, 0.6272], ["H", "2a", -0.0069, 0.1618, 0.1387], ["H", "2a", 0.0631, 0.8942, 0.529], ["H", "2a", 0.1008, 0.0491, 0.7549], ["H", "2a", 0.13, 0.4314, 0.303], ["H", "2a", 0.102, 0.5554, 0.6395], ["H", "2a", 0.192, 0.1712, 0.0261], ["H", "2a", 0.2163, 0.5682, 0.0194], ["H", "2a", 0.2158, 0.5996, 0.824], ["H", "2a", 0.2254, 0.0439, 0.2008], ["H", "2a", 0.3343, 0.2622, 0.1462], ["H", "2a", 0.3753, 0.535, 0.0214], ["H", "2a", 0.377, 0.9251, 0.0465], ["H", "2a", 0.4066, 0.2183, 0.7252], ["H", "2a", 0.4559, 0.862, 0.5399], ["H", "2a", 0.4809, 0.1494, 0.062], ["H", "2a", 0.4965, 0.5226, 0.6527], ["O", "2a", 0.1291, 0.1912, 0.4436], ["O", "2a", 0.3255, 0.1742, 0.4455], ["O", "2a", 0.3772, 0.9312, 0.8453], ["N", "2a", 0.2366, 0.1008, 0.4695], ["Cl", "2a", 0.3514, 0.6438, 0.2893]], "relaxed_in": "r²SCAN+rVV10", "starting_structure": "a measured one from the Crystallography Open Database"}, "ground_state": {"method": "r²SCAN+rVV10", "program": "dft", "energy_above_hull_meV_per_atom": 310, "magnetic_order": "none"}, "notes_on_the_results": {"notes": ["Every transition is moved up by 0.96 eV, which makes the least direct gap 3.23 eV, as in HSE06. The band gap in HSE06 is 3.15 eV, and without phonons nothing is absorbed between the two.", "The transition across r²SCAN+rVV10's least direct gap, at a point near k = (0, 0.42, 0.5), is weak: its Kane energy 2|p|²/m is 0.10 eV, as a mean over polarisations. Several states lie at each end, and the Kane energy is summed over those at one end. The first transition at that point whose mean Kane energy is 1 eV or more lies 0.56 eV higher. But absorption is strong just above that gap, so the transition across the least direct gap doesn't describe the edge.", "Some polarisation reaches 1 per μm at 3.23 eV, and at 3.49 eV all of them do, a spread of 0.26 eV. The first polarisation lies nearly perpendicular to the ab plane and the last at 9° from a, 88° apart.", "Up to 10 eV, the mean ε₂, smoothed by 0.1 eV, has 6 peaks, of which the lowest in energy and the most prominent are 4.0 at 3.7 eV, 3.3 at 5.7 eV, 3.8 at 6.3 eV and 1.8 at 7.2 eV.", "Sunlight (AM1.5G) offers 1.2 mA/cm² above the band gap of 3.15 eV, of which a film 500 nm thick on a mirror, with no reflection at its front, absorbs 1.0 by direct transitions. With only the radiative loss of a perfect absorber with that gap, a film's efficiency would be 2.5%.", "The remaining notes are on the crystal's structure and ground state.", "Its volume ends 6% smaller than in the measured structure from which it began. The calculation leaves out thermal and zero-point expansion."]}, "run_times": {"this_property": ["HSE06 single point with band energies (80 atoms, 12 k-points, bands at 9 k-points): 68 s on 32 vCPUs (Intel Xeon).", "r²SCAN+rVV10 single point with independent-particle optics (80 atoms, 24 k-points, 12-point k-mesh for the optics, 313 bands, k·p interpolation between the k-points): 2.0 min on 16 vCPUs (Intel Xeon).", "r²SCAN+rVV10 single point with independent-particle optics (80 atoms, 24 k-points, 1 k-point for the optics, 103 empty bands): 74 s on 16 vCPUs (Intel Xeon).", "Together these used 89 vCPU-minutes."]}}